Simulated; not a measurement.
{"formula": "Rb3SeF7", "space_group": "P4/mbm", "property": "effective masses", "method": {"name": "r²SCAN without spin–orbit coupling or phonons, as the bare bands' conductivity masses, averaged over each edge's carriers at 300 K", "program": "The DFT code and BoltzTraP2 26.3.1"}, "notes": ["A carrier's mass is the harmonic mean over directions.", "The distance to the next band is the least at one k-point, among the states within 0.1 eV of the edge.", "A density-of-states mass gives the effective density of states at 300 K, and can lie under the conductivity mass where a band isn't parabolic.", "The remaining notes are on the crystal's structure and ground state.", "The gap of a halide in r²SCAN is typically 25 to 35% too narrow, by our tests."], "caution": "Some of these results are doubtful; see the notes after them.", "structure": {"cell": {"a": 8.152, "c": 6.015}, "sites": [["Rb", "2a", 0, 0, 0], ["Rb", "4h", 0.1884, 0.6884, 0.5], ["Se", "2d", 0, 0.5, 0], ["F", "2b", 0, 0, 0.5], ["F", "4g", 0.1684, 0.6684, 0], ["F", "8k", 0.3843, 0.8843, 0.2345]], "relaxed_in": "r²SCAN", "starting_structure": "a calculated one from the Alexandria database"}, "values": {"electron_mass_mₑ": 3.8, "electron_masses_by_direction_mₑ": {"in the ab plane": 12, "along c": 1.6}, "electron_density_of_states_mass_mₑ": 6.5, "effective_density_of_conduction_states_at_300_K_per_cm3": 4.1e+20, "conduction_bottom_at": "M", "distance_to_the_next_conduction_band_eV": 0.0, "hole_mass_mₑ": 14, "hole_masses_by_direction_mₑ": {"in the ab plane": 20, "along c": 8.9}, "hole_density_of_states_mass_mₑ": 10, "effective_density_of_valence_states_at_300_K_per_cm3": 8.4e+20, "valence_top_at": "Z", "distance_to_the_next_valence_band_eV": 0.0}, "ground_state": {"method": "r²SCAN", "program": "dft", "energy_above_hull_meV_per_atom": 14, "magnetic_order": "none"}, "notes_on_the_results": {"notes": ["Two bands meet at the conduction bottom, to within 5 meV."], "on_the_method": {"known_error": "We have no test on bands as narrow as its electrons' and holes', whose masses depend strongly on the functional, and whose real carriers often hop as small polarons."}}, "run_times": {"this_property": ["r²SCAN single point with band energies, 4 runs (22 atoms, 24 k-points): from 11 s (bands at 24 k-points) to 69 s (bands at 320 k-points) on 16 vCPUs (Intel Xeon), summing to 2.7 min.", "BoltzTraP2, band interpolation and Boltzmann transport (22 atoms, 12 bands, 123 irreducible k-points): 4 s on 4 vCPUs (AMD EPYC).", "Together these used 44 vCPU-minutes."]}}